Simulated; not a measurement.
{"formula": "Zn4Si2O7(OH)2·H2O", "space_group": "Imm2", "property": "band gap under pressure", "method": {"name": "r²SCAN, from cells of slightly less and more volume with the shape and atoms relaxed, at 0 K", "program": "dft", "known_error": "In our tests of r²SCAN on nine mostly stiff crystals without moments, the gap's dE/d ln V was on average 1.0 eV from the measured one and its dE/dP 7 meV per GPa, though a soft crystal's error per GPa can be many times that."}, "notes": ["The remaining notes are on the crystal's structure and ground state.", "The gap in r²SCAN is typically 20 to 30% too narrow, by our tests."], "caution": "Some of these results are doubtful; see the notes after them.", "structure": {"cell": {"a": 8.423, "b": 10.719, "c": 5.089}, "sites": [["Zn", "8e", 0.2029, 0.1623, 0], ["H", "4c", 0.3778, 0, 0.1736], ["H", "4c", 0.411, 0, 0.6481], ["Si", "4d", 0, 0.1465, 0.507], ["O", "2a", 0, 0, 0.5937], ["O", "2b", 0, 0.5, 0.027], ["O", "4c", 0.3041, 0, 0.0277], ["O", "4d", 0, 0.165, 0.1911], ["O", "8e", 0.16, 0.2061, 0.6343]], "relaxed_in": "r²SCAN", "starting_structure": "a calculated one from the Materials Project"}, "values": {"gap_slope_with_pressure_meV_per_GPa": 24.7, "gap_slope_with_log_volume_eV": -2.08, "least_direct_gap_slope_with_log_volume_eV": -2.01, "hydrostatic_bulk_modulus_GPa": 84.4}, "measured": ["The measured bulk modulus is 74 ± 3 GPa, at room temperature, from the elastic constants, on a single crystal (Li and Bass, Minerals, 2020).", "Crystals usually soften as they warm, so a modulus that is measured at room temperature tends to lie below the true one at 0 K.", "Measured: bulk modulus 74 GPa (hemimorphite, single crystal, 298 K, adiabatic, Voigt-Reuss-Hill average from single-crystal moduli, Brillouin spectroscopy).", "Measured: bulk modulus 74.2 GPa (hemimorphite, single crystal, 298 K, adiabatic, Hashin-Shtrikman average from single-crystal moduli, Brillouin spectroscopy).", "Measured: bulk modulus 70 GPa (hemimorphite, isothermal, pressure derivative fixed at 4, X-ray diffraction)."], "ground_state": {"method": "r²SCAN", "program": "dft", "energy_above_hull_meV_per_atom": 14, "band_gap_eV": 3.84, "magnetic_order": "none"}, "notes_on_the_results": {"notes": ["With 2% less and more volume (steps of 0.02 in ln V), and the shape and atoms relaxed, the pressure changes by +1.75 and −1.63 GPa, which is a bulk modulus of 84.4 GPa. Each 1% of volume changes a by 0.39%, b by 0.17% and c by 0.44%.", "The r²SCAN gap changes by +39 meV when squeezed and by −44 meV when stretched, so dE/d ln V is −2.08 eV and dE/dP is 24.7 meV per GPa.", "The least direct gap changes by +37 meV when squeezed and by −43 meV when stretched, so its dE/d ln V is −2.01 eV and its dE/dP is 23.8 meV per GPa.", "Its elastic constants didn't settle whether the structure is mechanically stable, and these results are for it with its symmetry kept.", "The remaining notes are on the crystal's structure and ground state.", "The crystal's relaxation began in space group Pnn2 with 40 atoms in the primitive cell, and ended within 0.03 Å of the higher symmetry of space group Imm2."]}, "run_times": {"this_property": ["r²SCAN relaxation in a fixed cell, 6 runs (20 atoms, 192 k-points): from 11 s to 29 s (both of those: 6 steps) on 16 vCPUs, summing to 2.2 min.", "r²SCAN single point with band energies, 3 runs (20 atoms, 45 k-points, bands at 37 k-points): 22 to 23 s each on 4 vCPUs (Intel Xeon), summing to 68 s.", "Together these used 41 vCPU-minutes."]}}